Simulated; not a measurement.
{"formula": "TlNpBr4", "space_group": "C2/c", "property": "effective masses", "method": {"name": "r²SCAN+rVV10 without spin–orbit coupling or phonons, as the bare bands' conductivity masses, averaged over each edge's carriers at 300 K", "program": "The DFT code and BoltzTraP2 26.3.1"}, "notes": ["A carrier's mass is the harmonic mean over directions.", "The distance to the next band is the least at one k-point, among the states within 0.1 eV of the edge.", "A density-of-states mass is that of one band with both spins which would hold as many carriers.", "The moments are held in their order, which a real crystal may have lost at 300 K. Another order, even of nearly the same energy, can halve or double a heavy mass.", "Values are capped at 50 mₑ. A heavier mass is only rough, and the interpolation's noise can make it far too light.", "In reality an actinide's 5f bands are much changed by spin–orbit coupling and by correlation, which are left out, so the figures for any edge that is made of them are only a rough guide.", "Coordinates of k are in the reciprocal axes of the conventional cell.", "The remaining notes are on the crystal's structure and ground state.", "A partly filled 5f shell has several states in r²SCAN, and a calculation can end in one that is up to 0.1 eV per atom above the lowest, with another gap and another ranking of the magnetic orders.", "The ground state's moments on neptunium are the spins alone, without the orbital moments that spin–orbit coupling brings. The real moments on neptunium, and their order, may be quite different, or they may vanish.", "r²SCAN puts the filled 5f levels of neptunium too high and the empty ones too low, so the real gap may be much wider than r²SCAN's, as it was by 1.5 to 2 eV in our tests of three dioxides.", "With spin–orbit coupling a gap in r²SCAN+rVV10 is usually too narrow, so it needn't be nearer the real one than the gap without.", "r²SCAN+rVV10 can choose the wrong magnetic order, or give one to a crystal that really has none."], "caution": "Some of these results are doubtful; see the notes after them.", "structure": {"cell": {"a": 17.895, "b": 4.473, "c": 11.903, "beta": 114.7}, "sites": [["Tl", "4e", 0, 0.2414, 0.25], ["Np", "4c", 0.25, 0.25, 0], ["Br", "8f", 0.0838, 0.2603, 0.9728], ["Br", "8f", 0.2026, 0.2499, 0.3244]], "relaxed_in": "r²SCAN+rVV10", "starting_structure": "a calculated one from the Alexandria database"}, "values": {"electron_mass_mₑ": 28, "electron_masses_by_direction_mₑ": {"along b": 11, "at 17° from [101]": "over 50", "at 8° from [10−1]": "over 50"}, "electron_mass_within_layers_mₑ": 20, "electron_density_of_states_mass_mₑ": 13, "effective_density_of_conduction_states_at_300_K_per_cm3": 1.2e+21, "conduction_bottom_at": "near k = (0.11, 0.5, −0.03)", "distance_to_the_next_conduction_band_of_its_spin_eV": 0.0, "distance_to_the_conduction_bottom_of_the_other_spin_eV": 0.76, "hole_mass_mₑ": 8.5, "hole_masses_by_direction_mₑ": {"along b": 3.5, "along a": 16, "normal to the ab plane": "over 50"}, "hole_mass_within_layers_mₑ": 6.2, "hole_density_of_states_mass_mₑ": 6.8, "effective_density_of_valence_states_at_300_K_per_cm3": 4.5e+20, "valence_top_at": "Γ", "distance_to_the_next_valence_band_of_its_spin_eV": 0.0, "distance_to_the_valence_top_of_the_other_spin_eV": 1.38}, "ground_state": {"method": "r²SCAN+rVV10", "program": "dft", "energy_above_hull_meV_per_atom": 95, "magnetic_order": "ferromagnetic", "kind_of_order_is_decided_in_this_method": false}, "notes_on_the_results": {"notes": ["Electrons, whose edge lies at a point near k = (0.11, 0.5, −0.03): 10.8 mₑ along b, 130 at 17° from [101] and 170 at 8° from [10−1], with a harmonic mean of 28.2. Within the layers the mass runs from 10.8 mₑ along b to 130 at 15° from the normal to the bc plane, with a harmonic mean of 19.9, or 17.7 with the heavier counted as 50. Their density-of-states mass, that of one band with both spins which would hold as many carriers as all their valleys do, is 13.2 mₑ. At the edge's own wavevector, the next band of its spin lies 0.02 eV higher. Among the states within 0.1 eV of the edge, that vertical distance falls to zero. The other spin's edge lies about 0.76 eV higher.", "Holes, whose edge lies at Γ: 3.49 mₑ along b, 16.1 along a and 260 normal to the ab plane, with a harmonic mean of 8.50. Within the layers the mass runs from 3.49 mₑ along b to 26.0 at 15° from the normal to the bc plane, with a harmonic mean of 6.15. Their density-of-states mass, that of one band with both spins which would hold as many carriers as all their valleys do, is 6.81 mₑ. Two bands of one spin meet at the edge, to within 5 meV. The other spin's edge lies about 1.38 eV lower.", "HSE06 puts the conduction bottom at zone-boundary point k = (1, 0, 0), so the electrons' masses may differ from these.", "HSE06 puts the valence top at zone-boundary point k = (1, 0, 0), so the holes' masses may differ from these.", "The gap of these bands, 1.72 eV, is well under HSE06's, 2.95, so their edges may be other states than the real ones, or have other shapes.", "The remaining notes are on the crystal's structure and ground state.", "The magnetic order is undecided, since the lowest states are too close to rank with confidence."], "on_the_method": {"known_error": "We have no test on magnets or on bands as narrow as its electrons' and holes', whose masses depend strongly on the functional, and whose real carriers often hop as small polarons."}}, "run_times": {"this_property": ["r²SCAN+rVV10 single point with band energies, 7 runs (12 atoms, 120 k-points, spin-polarised): from 3.4 min (bands at 39 k-points) to 6.5 min (bands at 1 k-point) on 16 vCPUs (Intel Xeon), summing to 36 min.", "BoltzTraP2, band interpolation and Boltzmann transport (12 atoms, 15 bands, 385 irreducible k-points): 16 s on 4 vCPUs (Intel Xeon).", "Together these used 9.5 vCPU-hours."]}}